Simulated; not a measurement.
{"formula": "C14H8Cl2N2O", "space_group": "P-1", "property": "band gap", "method": {"name": "HSE06, without phonons or spin–orbit coupling, but for the values that name the coupling", "program": "dft", "known_error": ""}, "notes": ["Coordinates of k are in the reciprocal axes of the conventional cell."], "structure": {"cell": {"a": 3.742, "b": 10.885, "c": 14.518, "alpha": 99.04, "beta": 91.76, "gamma": 99.21}, "sites": [["C", "2i", 0.0084, 0.3176, 0.1904], ["C", "2i", 0.0338, 0.8294, 0.6976], ["C", "2i", 0.0745, 0.7096, 0.7163], ["C", "2i", 0.1078, 0.8667, 0.6125], ["C", "2i", 0.1751, 0.2866, 0.0535], ["C", "2i", 0.1896, 0.6262, 0.6438], ["C", "2i", 0.2241, 0.7815, 0.5431], ["C", "2i", 0.2628, 0.6613, 0.5575], ["C", "2i", 0.3066, 0.2392, 0.9643], ["C", "2i", 0.3484, 0.1125, 0.9468], ["C", "2i", 0.3957, 0.3167, 0.8974], ["C", "2i", 0.4258, 0.859, 0.2026], ["C", "2i", 0.4815, 0.0635, 0.8635], ["C", "2i", 0.4681, 0.7328, 0.1857], ["H", "2i", 0.0574, 0.1061, 0.2471], ["H", "2i", 0.0755, 0.9599, 0.5999], ["H", "2i", 0.2746, 0.0541, 0.9992], ["H", "2i", 0.3128, 0.8968, 0.2668], ["H", "2i", 0.361, 0.4146, 0.9102], ["H", "2i", 0.3541, 0.5963, 0.5025], ["H", "2i", 0.3875, 0.6716, 0.2361], ["H", "2i", 0.5169, 0.9654, 0.8512], ["O", "2i", 0.0901, 0.4029, 0.0686], ["N", "2i", 0.0214, 0.5763, 0.8398], ["N", "2i", 0.1289, 0.2296, 0.1259], ["Cl", "2i", 0.2523, 0.4759, 0.6568], ["Cl", "2i", 0.3315, 0.8257, 0.4365]], "relaxed_in": "r²SCAN+rVV10", "starting_structure": "a measured one from the Crystallography Open Database"}, "values": {"band_gap_eV": 3.97, "gap_type": "indirect", "valence_top_at": "zone-boundary point k = (0, 0.5, 0)", "conduction_bottom_at": "zone-boundary point k = (−0.5, 0.5, 0.5)", "least_direct_gap_eV": 4.14, "least_direct_gap_at": "zone-boundary point k = (−0.5, 0.5, 0.5)", "band_gap_with_spin_orbit_eV": 3.97}, "ground_state": {"method": "r²SCAN+rVV10", "program": "dft", "energy_above_hull_meV_per_atom": 368, "band_gap_eV": 3.25, "magnetic_order": "none"}, "notes_on_the_results": {"notes": ["Spin–orbit coupling doesn't change the gap in r²SCAN on this structure, and so is taken not to change HSE06's."]}, "run_times": {"this_property": ["HSE06 single point with band energies (54 atoms, 12 k-points, bands at 5 k-points): 46 s on 32 vCPUs (Intel Xeon).", "r²SCAN single point, 2 runs (54 atoms): 5 s (20 k-points) and 30 s (72 k-points) on 16 vCPUs (Intel Xeon).", "r²SCAN single point with band energies, 2 runs (54 atoms, 20 k-points): 12 s (bands at 45 k-points) and 48 s (bands at 72 k-points) on 16 vCPUs (Intel Xeon).", "r²SCAN+SOC single point with band energies (54 atoms, 20 k-points, with a search for the band edges over many further k-points): 60 s on 16 vCPUs (Intel Xeon).", "Together these used 66 vCPU-minutes.", "Of these, the runs added for a study of the band edges with spin–orbit coupling (methods run: r²SCAN, r²SCAN+SOC) used 41 vCPU-minutes.", "A calculation may also rest on runs that weren't added for it."]}}